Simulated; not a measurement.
{"formula": "Pt2Zn", "space_group": "P2/m", "property": "electric field gradients and quadrupole couplings", "method": {"name": "r²SCAN", "program": "dft", "known_error": "These runs use's own PAW data, which differ from the ground state's."}, "notes": ["The gradients are for atoms at rest. Vzz is the tensor's principal value of largest size. A coupling is the size of eQVzz/h, for the isotope's tabulated quadrupole moment Q (Stone, IAEA, INDC(NDS)-0833, 2021). A site's number counts its element's sites in the structure's order.", "Spin–orbit coupling is left out, which can move the gradients at and beside Pt. In our tests it moved some heavy elements' by next to nothing, and Bi's in Bi₂Se₃ by over half."], "caution": "Some of these results are doubtful; see the notes after them.", "structure": {"cell": {"a": 4.654, "b": 2.807, "c": 6.715, "beta": 94.7}, "sites": [["Pt", "1a", 0, 0, 0], ["Pt", "1e", 0.5, 0.5, 0], ["Pt", "2m", 0.294, 0, 0.6501], ["Zn", "2n", 0.1981, 0.5, 0.3247]], "relaxed_in": "r²SCAN", "starting_structure": "a calculated one from the Open Quantum Materials Database"}, "values": {"sites": {"Pt1": {"Vzz_1e21_V_per_m2": 7.55, "asymmetry": 0.89, "Vzz_axis": "at 33° to its shortest bond (to Zn)"}, "Pt2": {"Vzz_1e21_V_per_m2": -3.93, "asymmetry": 0.6, "Vzz_axis": "at 86° to its shortest bond (to Zn)"}, "Pt3": {"Vzz_1e21_V_per_m2": 10.0, "asymmetry": 0.02, "Vzz_axis": "at 67° to its shortest bond (to Zn)"}, "Zn": {"Vzz_1e21_V_per_m2": -2.12, "asymmetry": 0.72, "isotope": "67Zn", "quadrupole_coupling_size_MHz": 6.27, "highest_NQR_line_MHz": 1.74}}}, "ground_state": {"method": "r²SCAN", "program": "dft", "energy_above_hull_meV_per_atom": 0, "magnetic_order": "none"}, "notes_on_the_results": {"notes": ["At Pt1, a coarser mesh of k-points changes the gradient by 5%.", "At Pt2, a coarser mesh of k-points changes the gradient by 16%.", "By Löwdin's projections in the DFT code, Pt1's d orbitals hold 9.11 electrons, and dxy + dx²−y² − (dxz + dyz)/2 − dz² is −0.14, with z along the axis of Vzz; Pt2's d orbitals hold 9.04 electrons, and dxy + dx²−y² − (dxz + dyz)/2 − dz² is +0.01, with z along the axis of Vzz; Pt3's d orbitals hold 9.25 electrons, and dxy + dx²−y² − (dxz + dyz)/2 − dz² is −0.08, with z along the axis of Vzz. These counts move charge from anions to cations, so they compare only between sites with like neighbours, and to about 0.03 electron. A positive imbalance makes Vzz more positive, but uneven p orbitals, which aren't counted, often outweigh it.", "The gradient at Pt1, Pt2 and Pt3 is what is left of large parts that cancel.", "At Zn, a coarser mesh of k-points may change the gradient by up to a quarter, or by 0.04 × 10²¹ V/m² where it is small.", "We haven't compared a gradient at Pt1, Pt2 and Pt3 with measurement, so the known error doesn't cover it.", "Where the asymmetry is near 1, Vzz's sign and axis say little."]}, "run_times": {"this_property": ["r²SCAN single point with electric field gradients (6 atoms, 4,446 k-points): 32 s on 16 vCPUs (Intel Xeon).", "r²SCAN single point with electric field gradients on a coarser k-mesh as a check (6 atoms, 2,100 k-points): 48 s on 4 vCPUs (Intel Xeon).", "r²SCAN single point (6 atoms, 972 k-points): 32 s on 4 vCPUs (AMD EPYC).", "Together these used 14 vCPU-minutes."]}}